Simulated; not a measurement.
{"material": "amorphous Zn₀.₇Ti₀.₃O₁.₁₁N₀.₁₂ on monolayer MoTe₂", "family": "amorphous insulators on monolayer channels", "design": {"channel": "MoTe2", "host": "Zn", "guest": "Ti", "share": 0.3, "nitrogen": 0.1}, "what": "one periodic stack of amorphous Zn₀.₇Ti₀.₃O₁.₁₁N₀.₁₂ and monolayer MoTe₂, with two interfaces", "formula": "Mo12Ti23Zn54H8N10O89Te24", "method": "A stack is periodic, with one perfect trigonal prismatic sheet of 12 formula units between the two faces of a film of the insulator. The film was melted and quenched alone by the learned potential PET-MAD, with every mass set to 25 u, and four hydrogens on each face, which extra anions balance (two H₂O in an oxide). Restraints kept it within 21 Å, the anions apart, and each hydrogen on an anion near its face. That potential, with D3's dispersion, laid the sheet on the film and set the stack's height. Then r²SCAN+rVV10 relaxed its atoms for up to about eight steps at Γ, and r²SCAN at one other k-point lined up the sheet and the film's middle by the potentials at their atoms. The insulator's edges are medians over 6 cells of the glass alone, which PET-MAD quenched and r²SCAN relaxed. They are from PBE0 with 1/ε∞ of exact exchange, in one snapshot of PET-MAD's zero-point and 300 K vibrations. The sheet is cut from the 2H crystal, as r²SCAN+rVV10 relaxes that. Its edges are the free sheet's in HSE06, each moved as spin–orbit coupling moves r²SCAN's. The code is our DFT code, but for the crystal, the spin–orbit shifts and the glass's ε∞, which are VASP's.", "check_against_measurements": {"summary": "This method failed its check, against 20 barriers for holes by photoemission on MoS₂ and WS₂ of one or more layers. A change of insulator was 1.31 eV off (root mean square), where 0.5 was allowed and predicting no change gives 1.28. The values were 1.0 eV off, and the worst, one each of TiO₂ and ZnO, 2.5 eV. Three changes of channel on silica were 0.95 eV off, against 0.57. Six conduction edges by internal photoemission were from 0.4 eV too low to 1.4 eV too high. These figures are from before hydrogen was tethered to the anions in the melt. The channel's gap, which the barrier for electrons subtracts, is unchecked, as are the density, the permittivity and the bonds.", "properties": {}}, "caveats": ["The barriers rest on the dipoles of the film's faces, which the potential and the assumed amount of hydrogen set, and the standard errors leave that out. The potential feels no long-range field, and nothing keeps a film unpolarised. So a stack's barriers are for the film's middle, between faces whose own can differ by 2 eV. An insulator that is grown on a sheet may meet it quite differently, and its screening of the sheet's gap isn't included.", "A stack has a gap if r²SCAN gives it over 0.3 eV at its one k-point. The others are averaged in, and the mean is unsound if they are the majority.", "By our own rule, a cell is partly crystallised if its cations' strongest Bragg peak is over half a perfect crystal's. Glassy ones have 0.15 to 0.4 of it, and some lie between.", "The hybrid's gaps of these glasses can miss those of real films by about 2 eV either way. Silica's is 9.9 eV against a measured 8.9 (Afanas'ev and Stesmans, 2000).", "The quick quench leaves defects in some films, such as molecules of water, or silicon with under four anions."], "this_stack": {"electron_barrier_ev": 0.959, "hole_barrier_ev": 1.613, "r2scan_gap_at_one_k_point_ev": 1.513}, "mean_of_all_stacks": {"electron_barrier_ev": 0.998, "hole_barrier_ev": 1.577, "percent_with_a_gap": 100.0}, "partly_crystallised": false, "strongest_bragg_peak_of_the_cations": 0.171, "closest_pair_across_without_hydrogen": {"atoms": "Te–O", "angstrom": 2.97}, "hydrogens_on_no_anion": 0, "oxygens_with_two_or_more_hydrogens": 0, "quench_ps": 15.9, "structure_from_learned_potential": {"lattice_angstrom": [[12.271, 0.0, 0.0], [-6.135, 10.627, 0.0], [0.0, 0.0, 27.38]], "sites_fractional": [["Mo", 0.175, 0.6666, 0.058], ["Te", 0.8442, 0.3373, 0.9905], ["Te", 0.8466, 0.3384, 0.1219], ["Mo", 0.3441, 0.0038, 0.0569], ["Te", 0.0119, 0.6696, 0.9914], ["Te", 0.0099, 0.6695, 0.1228], ["Mo", 0.1789, 0.171, 0.0548], ["Te", 0.8465, 0.8367, 0.9914], ["Te", 0.8446, 0.8354, 0.1222], ["Mo", 0.3452, 0.5058, 0.0546], ["Te", 0.0103, 0.1695, 0.99], ["Te", 0.0144, 0.1721, 0.1216], ["Mo", 0.5114, 0.8366, 0.0574], ["Te", 0.1768, 0.5041, 0.9897], ["Te", 0.179, 0.5014, 0.1223], ["Mo", 0.5128, 0.3375, 0.0547], ["Te", 0.1785, 0.0022, 0.9901], ["Te", 0.1784, 0.0057, 0.1219], ["Mo", 0.6775, 0.6703, 0.0561], ["Te", 0.3457, 0.338, 0.989], ["Te", 0.3475, 0.3401, 0.1189], ["Mo", 0.8478, 0.0038, 0.0574], ["Te", 0.5128, 0.6734, 0.99], ["Te", 0.5102, 0.6692, 0.1218], ["Mo", 0.6793, 0.1721, 0.0573], ["Te", 0.3398, 0.8321, 0.9935], ["Te", 0.3438, 0.8366, 0.1225], ["Mo", 0.8446, 0.504, 0.0564], ["Te", 0.5119, 0.1677, 0.9909], ["Te", 0.5113, 0.1719, 0.1217], ["Mo", 0.0127, 0.8369, 0.0568], ["Te", 0.6793, 0.5048, 0.9897], ["Te", 0.6767, 0.5028, 0.1213], ["Mo", 0.0121, 0.3374, 0.0559], ["Te", 0.6819, 0.0049, 0.9935], ["Te", 0.6794, 0.0044, 0.1224], ["O", 0.6273, 0.0982, 0.425], ["Zn", 0.3273, 0.331, 0.7733], ["Zn", 0.0497, 0.0482, 0.6438], ["Zn", 0.1348, 0.7387, 0.8251], ["O", 0.5631, 0.9911, 0.3239], ["O", 0.6444, 0.025, 0.705], ["Zn", 0.5967, 0.1123, 0.8779], ["Zn", 0.5732, 0.7637, 0.5679], ["Ti", 0.8372, 0.0431, 0.5354], ["O", 0.6504, 0.7672, 0.7722], ["Zn", 0.0879, 0.396, 0.3146], ["Zn", 0.3895, 0.8521, 0.855], ["O", 0.9692, 0.8699, 0.4792], ["Zn", 0.5002, 0.7428, 0.7358], ["O", 0.7684, 0.1839, 0.8684], ["Zn", 0.0388, 0.8612, 0.737], ["Zn", 0.1926, 0.9372, 0.6324], ["O", 0.6588, 0.8866, 0.4468], ["O", 0.9923, 0.4846, 0.3387], ["O", 0.1202, 0.2249, 0.4254], ["O", 0.3705, 0.582, 0.7621], ["O", 0.243, 0.4398, 0.8531], ["N", 0.2165, 0.1077, 0.4908], ["Zn", 0.11, 0.3205, 0.5816], ["Ti", 0.7047, 0.8229, 0.3843], ["Zn", 0.6265, 0.8466, 0.8325], ["N", 0.5034, 0.8713, 0.5884], ["O", 0.1535, 0.0006, 0.6932], ["O", 0.498, 0.9461, 0.9076], ["O", 0.1031, 0.9843, 0.3963], ["N", 0.9121, 0.0537, 0.4747], ["O", 0.5926, 0.7457, 0.6754], ["Zn", 0.3554, 0.4855, 0.5036], ["Ti", 0.3393, 0.5991, 0.3724], ["Ti", 0.2948, 0.0697, 0.3633], ["Zn", 0.3239, 0.8086, 0.592], ["O", 0.8848, 0.545, 0.7625], ["N", 0.2499, 0.2326, 0.2292], ["O", 0.2082, 0.4745, 0.2621], ["O", 0.413, 0.8352, 0.7264], ["Ti", 0.9341, 0.2312, 0.647], ["O", 0.9298, 0.2443, 0.3071], ["N", 0.9359, 0.1702, 0.5818], ["O", 0.1821, 0.6411, 0.5778], ["O", 0.7523, 0.868, 0.5491], ["O", 0.7044, 0.437, 0.5801], ["Zn", 0.2302, 0.2201, 0.5419], ["O", 0.5427, 0.1373, 0.6607], ["O", 0.3853, 0.4828, 0.3444], ["Zn", 0.8368, 0.2517, 0.5517], ["Zn", 0.091, 0.5629, 0.6384], ["O", 0.8522, 0.8184, 0.3685], ["N", 0.0234, 0.8965, 0.6084], ["Ti", 0.5507, 0.0966, 0.3625], ["O", 0.3929, 0.0332, 0.7638], ["O", 0.3626, 0.4809, 0.6639], ["O", 0.9129, 0.4284, 0.5624], ["Zn", 0.3737, 0.2596, 0.4601], ["Zn", 0.3104, 0.3955, 0.2649], ["O", 0.5442, 0.9423, 0.8121], ["O", 0.625, 0.5081, 0.3677], ["Zn", 0.5506, 0.5455, 0.4295], ["O", 0.1821, 0.2075, 0.6095], ["Zn", 0.8456, 0.0866, 0.8607], ["N", 0.78, 0.9121, 0.8702], ["Ti", 0.4884, 0.7691, 0.459], ["O", 0.6547, 0.1887, 0.763], ["O", 0.3491, 0.6874, 0.3202], ["O", 0.5274, 0.2591, 0.4387], ["Zn", 0.2611, 0.991, 0.5182], ["O", 0.1509, 0.5757, 0.7103], ["Zn", 0.5409, 0.3313, 0.8395], ["Zn", 0.7923, 0.6334, 0.3927], ["O", 0.176, 0.7498, 0.3847], ["O", 0.4772, 0.3153, 0.6151], ["O", 0.1464, 0.789, 0.7571], ["O", 0.1897, 0.359, 0.521], ["Zn", 0.7444, 0.7723, 0.7166], ["O", 0.4503, 0.161, 0.334], ["Zn", 0.8496, 0.8255, 0.8356], ["Zn", 0.0814, 0.0794, 0.8072], ["O", 0.97, 0.398, 0.8069], ["Zn", 0.922, 0.4425, 0.4367], ["O", 0.4125, 0.3595, 0.5297], ["O", 0.7178, 0.3732, 0.6897], ["O", 0.3256, 0.6944, 0.4281], ["O", 0.1926, 0.0018, 0.3114], ["O", 0.9751, 0.9954, 0.2978], ["O", 0.9927, 0.9057, 0.7972], ["Ti", 0.0525, 0.5636, 0.5314], ["Zn", 0.9883, 0.2008, 0.7427], ["Zn", 0.9514, 0.7372, 0.6368], ["Zn", 0.0966, 0.3585, 0.4555], ["O", 0.4978, 0.6756, 0.8531], ["Zn", 0.2993, 0.1015, 0.7311], ["Zn", 0.5141, 0.8245, 0.3158], ["O", 0.8881, 0.2795, 0.7132], ["O", 0.88, 0.7512, 0.7017], ["O", 0.7585, 0.6447, 0.8275], ["N", 0.919, 0.5979, 0.414], ["O", 0.9821, 0.1588, 0.8135], ["Zn", 0.8017, 0.561, 0.7058], ["N", 0.7339, 0.1052, 0.5099], ["O", 0.4726, 0.6639, 0.5091], ["Zn", 0.9896, 0.8772, 0.5447], ["Ti", 0.2928, 0.8317, 0.4327], ["Ti", 0.6982, 0.2099, 0.6935], ["O", 0.959, 0.1125, 0.6811], ["O", 0.2552, 0.1521, 0.7989], ["Zn", 0.8153, 0.4163, 0.625], ["O", 0.9846, 0.6557, 0.8596], ["O", 0.1773, 0.2647, 0.3214], ["Ti", 0.3389, 0.5905, 0.8277], ["Ti", 0.0097, 0.8957, 0.3384], ["Zn", 0.4729, 0.1493, 0.5981], ["Ti", 0.7843, 0.4916, 0.521], ["O", 0.319, 0.9821, 0.5824], ["O", 0.494, 0.4993, 0.2579], ["O", 0.226, 0.8015, 0.6567], ["Zn", 0.3196, 0.3019, 0.6507], ["O", 0.0774, 0.3903, 0.6409], ["Ti", 0.527, 0.0111, 0.756], ["O", 0.3708, 0.987, 0.3976], ["Zn", 0.8489, 0.3052, 0.3475], ["O", 0.19, 0.8303, 0.4815], ["O", 0.3805, 0.4234, 0.4403], ["O", 0.5103, 0.6897, 0.4005], ["O", 0.9399, 0.5814, 0.6515], ["O", 0.3833, 0.2757, 0.7116], ["O", 0.1865, 0.4491, 0.3849], ["Zn", 0.5726, 0.3335, 0.3679], ["Zn", 0.9047, 0.0902, 0.3238], ["Zn", 0.7893, 0.8359, 0.4822], ["Zn", 0.7967, 0.2757, 0.8076], ["Zn", 0.5849, 0.6026, 0.8095], ["Zn", 0.9805, 0.4595, 0.7416], ["Zn", 0.5481, 0.3401, 0.6844], ["O", 0.762, 0.3598, 0.4812], ["Zn", 0.5621, 0.5829, 0.319], ["O", 0.5625, 0.5896, 0.5911], ["O", 0.6364, 0.7693, 0.3222], ["Zn", 0.5654, 0.9542, 0.6468], ["O", 0.4891, 0.4255, 0.8061], ["Zn", 0.0097, 0.7411, 0.4582], ["O", 0.6813, 0.2628, 0.3527], ["N", 0.0673, 0.4899, 0.4786], ["Zn", 0.1458, 0.1185, 0.2788], ["Ti", 0.6159, 0.2037, 0.4723], ["O", 0.4413, 0.8852, 0.4785], ["O", 0.6268, 0.5359, 0.6913], ["Ti", 0.5311, 0.5835, 0.6577], ["O", 0.7924, 0.0038, 0.3776], ["Zn", 0.5552, 0.9903, 0.534], ["Ti", 0.8505, 0.5657, 0.8249], ["O", 0.2554, 0.9052, 0.8596], ["Zn", 0.0907, 0.3488, 0.8202], ["Ti", 0.2397, 0.7538, 0.7166], ["O", 0.6553, 0.5148, 0.5053], ["O", 0.7086, 0.7021, 0.4355], ["O", 0.5272, 0.1427, 0.5293], ["Ti", 0.2544, 0.3313, 0.3777], ["O", 0.4872, 0.1742, 0.8658], ["Ti", 0.5533, 0.4445, 0.5645], ["O", 0.9433, 0.636, 0.5216], ["O", 0.8859, 0.2586, 0.4204], ["O", 0.2674, 0.6929, 0.8316], ["O", 0.7828, 0.2335, 0.6292], ["O", 0.7317, 0.3983, 0.8504], ["Ti", 0.0241, 0.6389, 0.3584], ["Zn", 0.2384, 0.4733, 0.711], ["O", 0.1691, 0.3271, 0.7525], ["Ti", 0.7919, 0.0924, 0.4378], ["Ti", 0.0737, 0.0639, 0.4499], ["O", 0.991, 0.7438, 0.3199], ["O", 0.318, 0.2195, 0.3874], ["Zn", 0.3384, 0.0723, 0.8288], ["H", 0.2602, 0.5626, 0.2708], ["H", 0.5355, 0.5196, 0.227], ["H", 0.3188, 0.2155, 0.2182], ["H", 0.1986, 0.2252, 0.1991], ["H", 0.2331, 0.9091, 0.8931], ["H", 0.5513, 0.912, 0.9162], ["H", 0.7569, 0.8823, 0.9053], ["H", 0.7499, 0.372, 0.8812]]}, "structure_after_r2scan": {"lattice_angstrom": [[12.271, 0.0, 0.0], [-6.135, 10.627, 0.0], [0.0, 0.0, 27.38]], "sites_fractional": [["Mo", 0.2225, 0.6219, 0.0623], ["Te", 0.8958, 0.2966, 0.9961], ["Te", 0.8975, 0.2976, 0.126], ["Mo", 0.3967, 0.9647, 0.0607], ["Te", 0.0629, 0.6276, 0.9943], ["Te", 0.0604, 0.6288, 0.1279], ["Mo", 0.2262, 0.1261, 0.0591], ["Te", 0.8959, 0.7951, 0.995], ["Te", 0.8954, 0.7949, 0.1249], ["Mo", 0.3954, 0.4656, 0.0597], ["Te", 0.0611, 0.1287, 0.9933], ["Te", 0.0625, 0.1276, 0.126], ["Mo", 0.5638, 0.7939, 0.0613], ["Te", 0.2274, 0.462, 0.994], ["Te", 0.2286, 0.4589, 0.1274], ["Mo", 0.5663, 0.2971, 0.0603], ["Te", 0.2301, 0.9608, 0.9942], ["Te", 0.2291, 0.9629, 0.126], ["Mo", 0.7259, 0.6265, 0.0599], ["Te", 0.3968, 0.2968, 0.9946], ["Te", 0.3964, 0.2961, 0.1232], ["Mo", 0.8962, 0.9641, 0.0601], ["Te", 0.5622, 0.63, 0.9935], ["Te", 0.562, 0.6276, 0.1265], ["Mo", 0.7275, 0.1292, 0.0616], ["Te", 0.391, 0.7891, 0.9982], ["Te", 0.3942, 0.7941, 0.126], ["Mo", 0.896, 0.466, 0.0608], ["Te", 0.5643, 0.1313, 0.9952], ["Te", 0.5621, 0.1304, 0.1274], ["Mo", 0.0647, 0.7943, 0.0602], ["Te", 0.7299, 0.4629, 0.9938], ["Te", 0.7288, 0.4634, 0.1269], ["Mo", 0.0648, 0.2948, 0.0604], ["Te", 0.7277, 0.9639, 0.9963], ["Te", 0.7299, 0.9626, 0.1268], ["O", 0.6199, 0.1076, 0.4231], ["Zn", 0.3154, 0.3377, 0.7734], ["Zn", 0.0395, 0.0561, 0.6431], ["Zn", 0.1222, 0.7422, 0.8252], ["O", 0.5499, 0.0018, 0.324], ["O", 0.6249, 0.0321, 0.7011], ["Zn", 0.5838, 0.1088, 0.8791], ["Zn", 0.5595, 0.7648, 0.5626], ["Ti", 0.8227, 0.0522, 0.5335], ["O", 0.6356, 0.7654, 0.7735], ["Zn", 0.0646, 0.3931, 0.3005], ["Zn", 0.38, 0.8532, 0.8532], ["O", 0.9641, 0.881, 0.4776], ["Zn", 0.484, 0.7414, 0.7397], ["O", 0.7552, 0.1853, 0.8675], ["Zn", 0.0283, 0.8672, 0.7361], ["Zn", 0.1824, 0.9429, 0.6324], ["O", 0.6479, 0.898, 0.4407], ["O", 0.9932, 0.4945, 0.3342], ["O", 0.1098, 0.2338, 0.4276], ["O", 0.3556, 0.5792, 0.7634], ["O", 0.2285, 0.4379, 0.8525], ["N", 0.2091, 0.1157, 0.4888], ["Zn", 0.0981, 0.328, 0.5808], ["Ti", 0.7021, 0.8373, 0.3812], ["Zn", 0.6128, 0.8471, 0.8341], ["N", 0.4923, 0.8706, 0.5868], ["O", 0.1434, 0.0081, 0.6927], ["O", 0.4839, 0.9423, 0.9076], ["O", 0.0914, 0.9924, 0.3934], ["N", 0.9006, 0.061, 0.4735], ["O", 0.575, 0.7589, 0.6758], ["Zn", 0.346, 0.4896, 0.5002], ["Ti", 0.3332, 0.6059, 0.371], ["Ti", 0.2851, 0.0793, 0.3619], ["Zn", 0.3145, 0.8151, 0.5922], ["O", 0.8782, 0.5548, 0.7634], ["N", 0.278, 0.2656, 0.2405], ["O", 0.2025, 0.4901, 0.2576], ["O", 0.4009, 0.8359, 0.7268], ["Ti", 0.9196, 0.239, 0.646], ["O", 0.902, 0.2479, 0.2982], ["N", 0.9213, 0.1798, 0.5805], ["O", 0.1681, 0.6496, 0.5782], ["O", 0.7393, 0.8762, 0.5459], ["O", 0.6903, 0.4447, 0.5775], ["Zn", 0.2202, 0.227, 0.5404], ["O", 0.5236, 0.1634, 0.6631], ["O", 0.3665, 0.4802, 0.3382], ["Zn", 0.8223, 0.2607, 0.5512], ["Zn", 0.079, 0.569, 0.6385], ["O", 0.8446, 0.8254, 0.3622], ["N", 0.0135, 0.904, 0.6075], ["Ti", 0.543, 0.1115, 0.3622], ["O", 0.3787, 0.0348, 0.7629], ["O", 0.3489, 0.4901, 0.6632], ["O", 0.8989, 0.4379, 0.5617], ["Zn", 0.3637, 0.2672, 0.4568], ["Zn", 0.3251, 0.4353, 0.265], ["O", 0.5343, 0.9457, 0.8112], ["O", 0.6166, 0.5198, 0.3679], ["Zn", 0.5508, 0.5575, 0.4335], ["O", 0.171, 0.2152, 0.6082], ["Zn", 0.8305, 0.0872, 0.8591], ["N", 0.7693, 0.9137, 0.8697], ["Ti", 0.4803, 0.7785, 0.4553], ["O", 0.6403, 0.1917, 0.7616], ["O", 0.3398, 0.6919, 0.3177], ["O", 0.5162, 0.2615, 0.4366], ["Zn", 0.2501, 0.9978, 0.5177], ["O", 0.1383, 0.5808, 0.7103], ["Zn", 0.5284, 0.3284, 0.8376], ["Zn", 0.7874, 0.6462, 0.3897], ["O", 0.1671, 0.7642, 0.3838], ["O", 0.4665, 0.3314, 0.6151], ["O", 0.134, 0.794, 0.7574], ["O", 0.1813, 0.3676, 0.5209], ["Zn", 0.7246, 0.7631, 0.7178], ["O", 0.4419, 0.1754, 0.3336], ["Zn", 0.8389, 0.8284, 0.8338], ["Zn", 0.0715, 0.0864, 0.8059], ["O", 0.9556, 0.4004, 0.8062], ["Zn", 0.9114, 0.4517, 0.4355], ["O", 0.4026, 0.3652, 0.5279], ["O", 0.7087, 0.387, 0.6901], ["O", 0.3228, 0.7127, 0.4224], ["O", 0.1877, 0.0137, 0.3091], ["O", 0.9732, 0.0088, 0.2934], ["O", 0.9839, 0.9119, 0.7966], ["Ti", 0.0395, 0.5746, 0.5313], ["Zn", 0.9724, 0.2042, 0.7413], ["Zn", 0.9403, 0.7449, 0.6361], ["Zn", 0.0912, 0.3726, 0.4568], ["O", 0.4828, 0.6758, 0.8545], ["Zn", 0.2904, 0.1104, 0.7304], ["Zn", 0.5004, 0.8354, 0.3152], ["O", 0.8755, 0.2861, 0.712], ["O", 0.8677, 0.7562, 0.7013], ["O", 0.7472, 0.6474, 0.8279], ["N", 0.9126, 0.6074, 0.41], ["O", 0.9676, 0.1609, 0.8119], ["Zn", 0.7941, 0.5687, 0.7063], ["N", 0.7209, 0.1158, 0.5077], ["O", 0.4639, 0.669, 0.5037], ["Zn", 0.9812, 0.8824, 0.5433], ["Ti", 0.286, 0.8447, 0.4321], ["Ti", 0.6774, 0.215, 0.6907], ["O", 0.9465, 0.1203, 0.679], ["O", 0.2457, 0.1574, 0.7989], ["Zn", 0.8009, 0.4261, 0.6241], ["O", 0.9734, 0.6587, 0.8608], ["O", 0.1308, 0.264, 0.3248], ["Ti", 0.3237, 0.5903, 0.8288], ["Ti", 0.0047, 0.9062, 0.334], ["Zn", 0.4601, 0.1582, 0.5973], ["Ti", 0.7702, 0.5011, 0.5185], ["O", 0.3088, 0.9895, 0.5821], ["O", 0.5084, 0.5422, 0.2543], ["O", 0.2175, 0.8088, 0.6573], ["Zn", 0.3067, 0.31, 0.6502], ["O", 0.0645, 0.3967, 0.6402], ["Ti", 0.5139, 0.0148, 0.7552], ["O", 0.3627, 0.0006, 0.3978], ["Zn", 0.8422, 0.3187, 0.3452], ["O", 0.1797, 0.8363, 0.481], ["O", 0.3772, 0.4318, 0.4376], ["O", 0.5001, 0.6882, 0.3986], ["O", 0.9294, 0.5897, 0.6507], ["O", 0.3707, 0.2851, 0.7114], ["O", 0.187, 0.4627, 0.3913], ["Zn", 0.5647, 0.3462, 0.3677], ["Zn", 0.9103, 0.1107, 0.3211], ["Zn", 0.7859, 0.8518, 0.4797], ["Zn", 0.782, 0.276, 0.8062], ["Zn", 0.5719, 0.6027, 0.8131], ["Zn", 0.9659, 0.4631, 0.741], ["Zn", 0.5361, 0.3485, 0.6843], ["O", 0.7493, 0.3693, 0.4791], ["Zn", 0.5538, 0.5955, 0.3211], ["O", 0.5494, 0.6002, 0.5899], ["O", 0.6264, 0.7852, 0.3211], ["Zn", 0.5574, 0.921, 0.6492], ["O", 0.4778, 0.4266, 0.8066], ["Zn", 0.0007, 0.75, 0.4553], ["O", 0.6741, 0.2768, 0.3514], ["N", 0.0542, 0.4995, 0.479], ["Zn", 0.1451, 0.1403, 0.2798], ["Ti", 0.6059, 0.209, 0.4722], ["O", 0.4324, 0.8935, 0.4777], ["O", 0.6148, 0.5536, 0.691], ["Ti", 0.5163, 0.5953, 0.6563], ["O", 0.797, 0.0197, 0.3753], ["Zn", 0.5447, 0.9966, 0.5345], ["Ti", 0.8397, 0.5686, 0.8259], ["O", 0.2479, 0.9072, 0.8597], ["Zn", 0.0762, 0.3513, 0.8189], ["Ti", 0.2274, 0.7585, 0.7171], ["O", 0.6423, 0.5266, 0.5024], ["O", 0.7077, 0.7201, 0.4327], ["O", 0.5178, 0.1525, 0.5298], ["Ti", 0.2333, 0.3365, 0.3762], ["O", 0.4764, 0.1739, 0.8658], ["Ti", 0.5401, 0.4534, 0.5638], ["O", 0.929, 0.6457, 0.5196], ["O", 0.876, 0.2689, 0.4166], ["O", 0.2546, 0.6947, 0.8296], ["O", 0.7657, 0.2414, 0.6286], ["O", 0.7199, 0.3985, 0.8484], ["Ti", 0.0207, 0.6486, 0.3553], ["Zn", 0.2228, 0.4762, 0.7108], ["O", 0.1546, 0.3293, 0.7518], ["Ti", 0.7839, 0.103, 0.4339], ["Ti", 0.0651, 0.0715, 0.4485], ["O", 0.9899, 0.7545, 0.3166], ["O", 0.3005, 0.2274, 0.3839], ["Zn", 0.3267, 0.0746, 0.8284], ["H", 0.2457, 0.5765, 0.2701], ["H", 0.5411, 0.6076, 0.23], ["H", 0.354, 0.2531, 0.2415], ["H", 0.2561, 0.2598, 0.2044], ["H", 0.2313, 0.9132, 0.8939], ["H", 0.5291, 0.9046, 0.9217], ["H", 0.7486, 0.8858, 0.905], ["H", 0.7356, 0.369, 0.879]]}, "definitions": "The barrier for holes is the channel's valence edge less the insulator's, and that for electrons is the insulator's conduction edge less the channel's. By our own rule, the glass's valence edge passes over one filled level for every 20 anions, which in oxides usually puts it 0.2 to 0.7 eV under the highest, and with nitrogen can put it further. Its conduction edge passes over up to as many empty levels that are spread over fewer than ten atoms.", "run_times": ["r²SCAN and HSE06 on the channel in our DFT code, 2 runs (3 to 12 atoms): 17 to 235 s each on 16 vCPUs (AMD EPYC, Intel Xeon).", "melt, quench and vibrations of the glass with PET-MAD, 6 runs (127 atoms): 1,674 to 3,552 s each on 4 vCPUs (AMD EPYC, Intel Xeon).", "r²SCAN relaxation of the glass in our DFT code, 6 runs (127 atoms): 300 to 844 s each on 16 vCPUs (AMD EPYC, Intel Xeon).", "levels of the glass in our DFT code, once with HSE06 and twice with dielectric-dependent PBE0, 6 runs (127 atoms): 489 to 1,199 s each on 16 vCPUs (AMD EPYC, Intel Xeon).", "melt and quench of the film with PET-MAD, 16 runs (184 atoms): 2,825 to 3,711 s each on 4 vCPUs (AMD EPYC).", "relaxation of the sheet on the film with PET-MAD and D3, 16 runs (220 atoms): 609 to 1,200 s each on 4 vCPUs (AMD EPYC).", "r²SCAN+rVV10 relaxation of the stack in our DFT code, 16 runs (220 atoms): 137 to 630 s each on 16 vCPUs (AMD EPYC, Intel Xeon)."]}